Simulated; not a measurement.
{"formula": "MgVRuIr", "space_group": "F-43m", "property": "optical response and colour of a metal", "method": {"name": "r²SCAN", "program": "dft", "known_error": "In our tests on 21 metals, its reflectance near 633 nm missed the measured one by 4 percentage points in the median, but by 19 to 28 in copper, TiN and AuAl₂, and in an earlier test by 38 in VN."}, "notes": ["The spectrum is that of independent particles, without local fields or spin–orbit coupling. The free electrons' damping isn't calculated, but taken as 0.1 eV. The transitions between bands are smeared by 0.1 eV, and their lifetimes, which would smooth peaks and dips, are left out.", "A reflectance is a flat surface's at normal incidence, and the colour is that of its mirror reflection in daylight. They and ε are means over polarisations. The film is free-standing and has that mean ε, and the sunlight is AM1.5G. The sphere is far smaller than the wavelength, and a value for a range is a mean over photon energy.", "The lowest plasmon is taken as the first energy at which ε₁ rises through zero with an ε₂ under 2, or under 5 if that zero is sharp. The strongest peak of energy loss can lie far higher. Over 8 eV ε₁ often grazes zero, so the plasmon can be many eV wide, and another zero could have counted. Its energy hasn't been tested against measurement."], "values": {"unscreened_plasma_energy_of_free_electrons_eV": 1.71, "lowest_plasmon_eV": 17.88, "interband_onset_eV": null, "reflectance_percent": {"450 nm": 63, "550 nm": 66, "633 nm": 65, "650 nm": 65}, "permittivity_at_633_nm": {"ε1": 16, "ε2": 53}, "interband_ε2": {"0.5 eV": 20, "0.75 eV": 20, "1 eV": 25, "1.25 eV": 33, "1.5 eV": 47, "2 eV": 53, "3 eV": 31, "5 eV": 9.2}, "colour_CIELAB": {"L*": 85, "a*": 0, "b*": 1, "C*": 1}, "sunlight_absorbed_by_an_opaque_piece_percent": 37, "daylight_through_a_10_nm_film_percent": 8, "absorption_of_a_small_sphere_in_water_um2_per_um3": {"400 to 700 nm": 6.6, "700 to 1350 nm": 1.6}, "mean_interband_ε2_from_800_to_2500_nm": 28}, "structure": {"cell": {"a": 6.048}, "sites": [["Mg", "4a", 0, 0, 0], ["V", "4b", 0.5, 0.5, 0.5], ["Ru", "4c", 0.25, 0.25, 0.25], ["Ir", "4d", 0.75, 0.75, 0.75]], "relaxed_in": "r²SCAN", "starting_structure": "a calculated one from the Open Quantum Materials Database"}, "ground_state": {"method": "r²SCAN", "program": "dft", "energy_above_hull_meV_per_atom": 0, "magnetic_order": "none"}, "notes_on_the_results": {"notes": ["The mean ε₁ first rises through zero at 0.21 eV, but with an ε₂ of 49 that is too damped to count as a plasmon. The lowest zero that is sharp, or has little loss, is the plasmon at 17.88 eV.", "Up to 8 eV, the mean ε₂ of the transitions between bands has a local peak of 53 at 2.0 eV. It is already over 1 at 0.3 eV, the lowest energy that is looked at, so no onset is given. A clear window, in which it stays under 1 just above the plasmon, is looked for only where the plasmon lies under 5 eV.", "The absorption of a small sphere of it in water has no strong, clear peak between 0.5 and 5 eV, but rises to 57 μm² per μm³ by 5 eV. The sphere's plasmon needs ε₁ near −3.5 and a small ε₂."]}, "run_times": {"this_property": ["r²SCAN single point with independent-particle optics (4 atoms, 10×10×10 k-mesh, 62 bands, k·p interpolation between the k-points): 32 s on 4 vCPUs (AMD EPYC)."]}}